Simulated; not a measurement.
{"formula": "Hf3Te2", "space_group": "I4/mmm", "property": "dilute substitutional solute", "of": {"solute": "Ta"}, "method": {"name": "r²SCAN+rVV10 supercell, relaxed in a fixed cell and corrected for its strain", "program": "dft", "known_error": "In pure non-magnetic metals, plain r²SCAN missed 22 measured heats of solution by 0.13 eV on average and up to 0.5, 32 changes of volume by 0.6 Å³ and up to 3.8, with transition metals' the worst, and 18 bindings with a vacancy by 0.07 eV and up to 0.2, and all three heats at saturation were 0.3 to 0.7 eV too high; no compound was checked."}, "notes": ["One atom of Ta took the place of one of Hf or Te in a supercell of 50 atoms that repeats every 10.8 Å, and the atoms were relaxed in the fixed cell. Each of three unlike sites was calculated.", "An element's sites are numbered in the order in which the structure lists them.", "The values leave out spin–orbit coupling."], "structure": {"cell": {"a": 3.683, "c": 18.253}, "sites": [["Hf", "2a", 0, 0, 0], ["Hf", "4e", 0, 0, 0.4064], ["Te", "4e", 0, 0, 0.1657]], "relaxed_in": "r²SCAN+rVV10", "starting_structure": "a calculated one from the Materials Project"}, "values": {"replaces": "Hf", "site": ["Hf", "2a", 0, 0, 0], "heat_of_solution_from_its_element_eV": -0.02, "chemical_potential_of_the_replaced_atom_for_that_heat_from_its_element_eV": -0.29, "heat_of_solution_at_saturation_eV": -0.02, "change_of_volume_Å3_per_solute_atom": -2.9}, "ground_state": {"method": "r²SCAN+rVV10", "program": "dft", "energy_above_hull_meV_per_atom": 0, "magnetic_order": "none"}, "notes_on_the_results": {"notes": ["Its heat of solution on Hf1 is −0.02 eV, counted from bcc Ta (space group Im-3m). That is for the growth of the host that favours the solute most, with a chemical potential, counted from the element at 0 K, of −0.29 eV for Hf, in equilibrium with solid Hf₅Te₈ (structure by analogy). The heat would be 0.67 eV on Hf2 and 2.74 eV on Te, in the growth that favours each. So those differences needn't be site preferences. The Ta prefers the site of Hf1 to that of Te by 3.20 eV where the host is grown poorest in Hf, and the site of Hf1 to that of Te by 2.47 eV where it is poorest in Te. None of the compounds of Ta that were calculated would form first in that growth, so the heat at saturation is the same. With little or no cost even then, it may dissolve far beyond the dilute limit, or form a compound that isn't listed.", "With the Ta on Hf1, relaxing moves the nearest atoms: 2 Te by 0.01 Å inwards; 8 Hf by 0.06 Å inwards. The Ta stays on the site, and as nearest neighbours has 2 Te at 3.01 Å and 8 Hf at 3.06 Å. By the cell's stress and the host's bulk modulus, each atom of Ta would shrink the crystal by 2.9 Å³, or 12% of a mean atom's volume. The Ta has next to no moment.", "On Hf2 the Ta would change the volume by −4.4 Å³, and has 4 Te at 2.89 Å and 5 Hf at 3.03 to 3.35 Å. On Te it would change the volume by −3.3 Å³, and has 5 Hf at 2.79 to 2.89 Å.", "No site between the atoms was calculated. Each cell was relaxed again after the Ta had been pushed 0.3 Å off its place, so that no symmetry could hold it. That gained no more than 0.02 eV. A lower form may still have been missed. Zero-point motion and the entropy of vibrations are left out."]}, "run_times": {"this_property": ["Choice of a supercell: 2 s on 16 vCPUs (AMD EPYC).", "r²SCAN+rVV10 single point (5 atoms, 1,200 k-points): 72 s on 4 vCPUs (AMD EPYC).", "r²SCAN+rVV10 single point, 2 runs (5 atoms, 1,200 k-points): 36 to 77 s each on 4 vCPUs (AMD EPYC).", "r²SCAN+rVV10 single point, 6 runs (50 atoms): from 1.7 min (18 k-points, spin-polarised) to 6.0 min (120 k-points) on 16 vCPUs (AMD EPYC), summing to 22 min.", "r²SCAN+rVV10 relaxation in a fixed cell, 9 runs (50 atoms, 18 k-points): from 51 s (4 steps) to 2.9 min (7 steps) on 16 vCPUs (AMD EPYC), summing to 17 min.", "Together these used 10 vCPU-hours.", "Its runs, timed or not, include those on the perfect crystal, but not any shared ones behind its elements' energies and its competing phases."]}}